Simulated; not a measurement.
{"formula": "CsSc5S8", "space_group": "C2/m", "property": "Bader charges", "method": {"name": "r²SCAN, with Bader's analysis of the density", "program": "our DFT code", "known_error": "In our tests on over 100 crystals, our DFT code's and VASP's mean charges of an element differed by 0.01 e in the median, and by about 0.3 e at most, in perchlorates, where our DFT code's match a calculation with all the electrons."}, "notes": ["Sites are numbered by element in the order of the structure's list, and are given only where an element's atoms differ by 0.05 e or more.", "A Bader charge is not an oxidation state: in a salt it's usually smaller, and in an alloy it also counts how the atoms share the space.", "Our own script averages the atoms' charges, and gives any maximum of the density on a bond between two like atoms of a non-metal or metalloid to those atoms.", "The remaining notes are on the crystal's structure and ground state.", "The gap in r²SCAN is typically 20 to 30% too narrow, by our tests."], "structure": {"cell": {"a": 19.163, "b": 3.744, "c": 9.324, "beta": 104.41}, "sites": [["Cs", "2a", 0, 0, 0], ["Sc", "2d", 0, 0.5, 0.5], ["Sc", "4i", 0.1574, 0, 0.4653], ["Sc", "4i", 0.2047, 0, 0.8416], ["S", "4i", 0.0778, 0, 0.6504], ["S", "4i", 0.2658, 0, 0.3469], ["S", "4i", 0.3301, 0, 0.0108], ["S", "4i", 0.4146, 0, 0.6753]], "relaxed_in": "r²SCAN", "starting_structure": "a calculated one from the Alexandria database"}, "values": {"mean_charges_e": {"Cs": 0.85, "Sc": 1.87, "S": -1.28}, "charges_of_unlike_sites_e": {"S1": -1.28, "S2": -1.34, "S3": -1.23, "S4": -1.25}, "mean_basin_volumes_Å3": {"Cs": 35.9, "Sc": 10.1, "S": 29.7}}, "ground_state": {"method": "r²SCAN", "program": "our DFT code", "energy_above_hull_meV_per_atom": 2, "magnetic_order": "none"}, "run_times": {"this_property": ["Our DFT code, r²SCAN single point with Bader charges (14 atoms, 144 k-points): 8 s on 16 vCPUs (AMD EPYC)."]}}